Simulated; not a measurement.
{"material": "amorphous Zr₅₉Ni₄₁", "family": "amorphous metals", "design": {"base": "Zr", "second": "Ni", "second_percent": 41, "third": null, "third_percent": 0, "fourth": null, "fourth_percent": 0}, "nominal_atomic_percent": {"Ni": 41.0, "Zr": 59.0}, "method": "One cell of this glass, which learned potentials quenched from the melt and DFT then relaxed. One cell's values scatter about the glass's. So fast a quench leaves more disorder than a real glass has, and the composition may really crystallise or unmix. VASP then calculated the cells in r²SCAN at one k-point, without spin. A cell counts as relaxed if no force is over 0.15 eV/Å. For the moduli, our DFT code relaxed the atoms of this cell further, to a tolerance of 0.01 eV/Å, in r²SCAN at one k-point, at VASP's volume and with spin treated as in VASP. Atoms moved by up to 0.24 Å, so the moduli are of a slightly different structure from the other values'. Our DFT code then relaxed the atoms again under each of six strains, at ±1%. A cell gives no moduli if an atom then moves by over 0.15 Å. One k-point is coarse for a metal, so a finer mesh could move the moduli either way. The moduli are Voigt's averages, an upper bound. Neighbours are counted within the mean of their solid-angle shells, and their means are over the atoms. The mean bond length averages each kind of bond's median. The formation energy is from the elements' crystals and molecules, whose runs had their own cutoff and k-meshes, with no correction.", "check_against_measurements": {"summary": "Against measurements on amorphous metals, this method's mean error, and its root-mean-square error in a change, were: density 3% high and 9% (31 cases); Young's modulus 9% low and 17% (58 cases, and 2 with no value). Over amorphous materials of all sorts, they were 1% high and 2% for 50 bond lengths, and 1% high and 13% for 53 coordination numbers. No formation energy or thermal conductivity was compared. Magnetisations were compared almost only for alloys rich in Fe, Co and Ni. The spins start parallel, so a dilute alloy can keep a moment here and really be no ferromagnet, as Co₄₅Y₅₅ did, with 0.12 T. Moduli for which DFT relaxed the atoms under strain, as here, weren't compared with measurements. In those that were, a learned potential proposed how the atoms shift, which relaxes them less fully, and so gives stiffer values. So this record's method is probably further below measured moduli, on average, than that comparison shows.", "properties": {"density": {"bar": "missed, with an error in a change of 9%, against a bar of 5.5% and 80% for predicting no change", "least_change_taken_as_resolved": "10%"}, "Young's modulus": {"bar": "unchecked", "least_change_taken_as_resolved": "22%"}}}, "atoms_in_the_cell": {"Ni": 41, "Zr": 59}, "density_g_per_cm3": 7.318, "youngs_modulus_gpa": 58.995, "mean_coordination": 12.18, "mean_bond_length_angstrom": 2.923, "formation_energy_ev_per_atom": -0.226, "bulk_modulus_gpa": 122.407, "shear_modulus_gpa": 20.778, "failures": [], "structure_from_the_learned_potential": {"cubic_cell_side_angstrom": 12.119, "positions_angstrom": {"Ni": [[10.746, 5.961, 3.518], [6.485, 2.897, 11.911], [8.868, 10.161, 9.97], [11.211, 3.981, 11.778], [4.874, 9.805, 8.347], [5.878, 7.211, 5.085], [8.701, 3.662, 11.47], [4.133, 8.175, 1.798], [0.493, 0.312, 7.391], [2.543, 1.551, 11.158], [3.696, 9.507, 11.988], [11.064, 9.84, 1.736], [7.076, 3.643, 9.623], [2.427, 6.524, 2.882], [1.336, 8.347, 6.007], [11.053, 2.342, 8.058], [8.769, 1.041, 3.441], [1.782, 4.136, 11.746], [0.792, 2.547, 3.587], [11.102, 7.371, 1.31], [3.491, 10.467, 2.036], [11.412, 8.946, 11.563], [8.571, 11.227, 1.573], [5.497, 5.616, 8.617], [1.212, 0.464, 4.962], [2.429, 8.655, 8.345], [5.614, 5.156, 0.458], [8.551, 11.759, 6.093], [7.125, 11.293, 3.832], [2.426, 6.022, 9.658], [1.812, 8.427, 10.713], [9.242, 7.885, 2.798], [7.383, 6.607, 1.517], [10.408, 2.017, 10.493], [4.901, 2.258, 3.359], [5.914, 7.914, 0.122], [3.606, 5.975, 5.07], [7.951, 8.323, 4.948], [8.366, 3.31, 5.1], [4.016, 11.975, 0.208], [4.668, 0.093, 7.236]], "Zr": [[4.096, 2.953, 0.808], [8.189, 5.883, 4.096], [0.817, 3.779, 9.423], [0.743, 2.765, 6.246], [4.473, 11.433, 4.047], [0.413, 2.123, 0.615], [11.44, 0.257, 2.703], [6.869, 11.71, 8.325], [3.56, 1.812, 5.559], [9.504, 5.422, 1.034], [9.469, 10.278, 3.923], [10.432, 4.599, 6.409], [8.473, 2.474, 7.709], [9.361, 1.889, 1.067], [1.374, 11.179, 0.217], [2.579, 0.992, 2.467], [8.061, 1.044, 10.705], [3.227, 6.14, 0.355], [7.009, 8.531, 9.154], [11.985, 8.18, 3.667], [10.34, 7.435, 5.932], [6.284, 0.539, 1.621], [8.827, 8.685, 0.271], [5.546, 2.798, 7.794], [9.949, 4.542, 9.494], [2.798, 1.62, 8.398], [5.202, 6.127, 2.819], [1.45, 8.416, 1.189], [3.064, 4.57, 7.27], [7.057, 3.557, 2.337], [6.755, 1.27, 5.179], [7.727, 5.868, 7.422], [2.702, 10.658, 6.658], [5.145, 1.169, 10.474], [0.045, 9.714, 9.226], [10.043, 12.012, 8.487], [10.468, 1.16, 5.553], [6.168, 10.407, 11.499], [4.381, 7.408, 7.124], [7.234, 5.921, 10.819], [3.449, 8.451, 4.277], [4.207, 4.135, 10.257], [10.49, 3.413, 3.438], [4.329, 7.764, 10.165], [5.75, 4.37, 5.299], [0.1, 6.465, 11.086], [0.914, 5.653, 5.004], [6.576, 9.104, 2.613], [0.566, 6.737, 7.932], [1.448, 10.557, 3.574], [3.141, 10.858, 9.829], [0.498, 5.172, 1.797], [0.382, 0.716, 9.94], [6.078, 9.884, 5.947], [2.93, 3.974, 3.477], [10.444, 11.386, 11.77], [8.935, 9.522, 7.118], [9.83, 7.569, 9.346], [11.771, 10.343, 6.116]]}}, "structure_relaxed_by_dft": {"cubic_cell_side_angstrom": 12.09, "positions_angstrom": {"Ni": [[10.71, 6.0, 3.475], [6.435, 3.078, 11.867], [8.847, 10.145, 9.954], [11.189, 4.021, 11.752], [4.926, 9.729, 8.28], [5.838, 7.196, 5.054], [8.739, 3.64, 11.476], [4.295, 7.869, 1.448], [0.549, 0.156, 7.429], [2.581, 1.454, 11.229], [3.875, 9.605, 11.91], [11.091, 9.873, 1.731], [7.081, 3.626, 9.59], [2.456, 6.477, 2.795], [1.321, 8.372, 5.991], [11.043, 2.315, 8.132], [8.652, 1.049, 3.497], [1.775, 3.773, 11.959], [0.71, 2.476, 3.705], [11.113, 7.396, 1.28], [3.682, 10.223, 2.044], [11.479, 9.028, 11.531], [8.389, 11.234, 1.523], [5.559, 5.6, 8.578], [1.32, 0.455, 4.996], [2.502, 8.589, 8.343], [5.447, 5.456, 0.411], [8.453, 11.698, 6.06], [7.068, 11.259, 3.796], [2.488, 6.182, 9.432], [1.918, 8.478, 10.708], [9.217, 7.859, 2.78], [7.291, 6.621, 1.565], [10.446, 1.988, 10.536], [4.858, 2.365, 3.362], [6.198, 8.047, 12.071], [3.505, 5.937, 5.071], [7.907, 8.323, 4.86], [8.315, 3.319, 5.066], [4.084, 11.959, 0.347], [4.65, 0.08, 7.224]], "Zr": [[4.155, 3.064, 0.829], [8.136, 5.895, 4.113], [0.844, 3.802, 9.59], [0.673, 2.664, 6.362], [4.341, 11.378, 4.067], [0.159, 1.969, 0.619], [11.409, 0.271, 2.803], [6.873, 11.689, 8.284], [3.551, 1.883, 5.556], [9.437, 5.422, 1.078], [9.439, 10.27, 3.866], [10.421, 4.575, 6.405], [8.41, 2.492, 7.617], [9.192, 1.837, 1.162], [1.403, 11.13, 0.246], [2.567, 1.04, 2.36], [8.053, 1.199, 10.61], [2.972, 5.942, 0.232], [7.031, 8.492, 9.25], [12.005, 8.236, 3.583], [10.415, 7.441, 5.798], [6.151, 0.645, 1.749], [8.909, 8.596, 0.291], [5.5, 2.842, 7.795], [9.901, 4.506, 9.462], [2.815, 1.642, 8.405], [5.101, 5.976, 2.894], [1.582, 8.372, 1.163], [2.968, 4.554, 7.266], [7.045, 3.608, 2.357], [6.647, 1.256, 5.188], [7.795, 5.933, 7.39], [2.68, 10.619, 6.661], [5.111, 1.178, 10.502], [0.139, 9.649, 9.116], [9.996, 11.929, 8.454], [10.387, 1.103, 5.559], [6.464, 10.542, 11.551], [4.411, 7.324, 7.126], [7.25, 5.804, 10.809], [3.408, 8.402, 4.201], [4.167, 4.154, 10.184], [10.412, 3.4, 3.473], [4.391, 7.693, 10.255], [5.763, 4.385, 5.363], [0.04, 6.558, 10.972], [0.863, 5.585, 4.931], [6.467, 9.1, 2.609], [0.544, 6.661, 7.853], [1.485, 10.582, 3.58], [3.215, 10.802, 9.783], [0.383, 5.129, 1.737], [0.443, 0.667, 9.915], [6.004, 9.866, 5.877], [2.789, 3.932, 3.418], [10.327, 11.376, 11.739], [8.781, 9.386, 7.024], [9.856, 7.637, 9.288], [11.687, 10.34, 6.044]]}}, "run_times": ["tight r²SCAN relaxation in our DFT code, 6 runs (100 atoms): 67 to 144 s each on 16 vCPUs (AMD EPYC, Intel Xeon).", "r²SCAN relaxations in our DFT code at a strain of each sign, 25 runs (100 atoms): 78 to 486 s each on 16 vCPUs (AMD EPYC, Intel Xeon)."]}